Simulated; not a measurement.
{"formula": "Sr2In2O5", "space_group": "C2/m", "property": "lattice thermal conductivity", "of": {"temperature_K": 300}, "method": {"name": "the phonons' Boltzmann equation with three-phonon, four-phonon and isotope scattering, and wave-like tunnelling between branches, on forces from r²SCAN", "program": "The DFT code, phono3py 4.13 and FourPhonon 1.3, with our own scripts for the force constants", "known_error": "In our test of r²SCAN near 300 K on 44 crystals that are bonded in three dimensions, it lay typically 13% above single crystals' measured values and 50% above polycrystals', and one in ten was off by a factor of 2."}, "notes": ["The crystal is taken as perfectly ordered, and any mixing of its elements on one kind of site, as in a solid solution, would usually lower the conductivity, and greatly if their masses differ widely.", "The conductivity is a mean over directions, for the perfect lattice as it is at 0 K, whether or not that survives to this temperature.", "The force constants were fitted to the forces in 158 randomly displaced supercells, with Born charges found by perturbation theory with r²SCAN.", "The strongest bonds set the cubic forces' share, which says little of a loosely held atom.", "The carriers' medians are weighted by the heat that each mode carries, and that of the free path needn't be the product of the other two. These medians follow whichever modes still carry the heat, so more scattering can raise them.", "Branches are counted from the lowest at each wavevector.", "The phonons' mesh has 1,170 wavevectors, and a listed mode's share of the heat is that of all its equivalent wavevectors together. The modes nearest Γ also stand for the longer waves that the mesh misses, so their shares, and those of the lowest frequencies, depend on the mesh.", "Tunnelling between branches is in the conductivity, and is left out of the shares of the heat and of the medians.", "Wavevectors q are in the reciprocal axes of the conventional cell.", "The remaining notes are on the crystal's structure and ground state.", "The gap of an oxide of Zn, Cd, In or tetravalent Sn in r²SCAN is often half the real one."], "caution": "The crystal's structure or ground state is in some doubt; see the notes after the results.", "structure": {"cell": {"a": 11.621, "b": 4.124, "c": 6.694, "beta": 123.84}, "sites": [["Sr", "4i", 0.3756, 0, 0.7252], ["In", "4i", 0.1117, 0, 0.8079], ["O", "2a", 0, 0, 0], ["O", "4i", 0.122, 0, 0.4998], ["O", "4i", 0.3497, 0, 0.0836]], "relaxed_in": "r²SCAN", "starting_structure": "a calculated one from the Alexandria database"}, "values": {"conductivity_W_per_m_K": 5.7, "conductivity_by_axis_W_per_m_K": {"a": 6.0, "b": 5.9, "c": 4.6}, "principal_conductivities_W_per_m_K": [4.6, 5.9, 6.7], "isotopically_pure_conductivity_W_per_m_K": 5.8, "conductivity_in_100_nm_grains_W_per_m_K": 3.8, "conductivity_by_axis_within_one_100_nm_grain_W_per_m_K": {"a": 4.0, "b": 4.0, "c": 3.0}, "frequency_below_which_heat_is_carried_in_100_nm_grains_cm-1": {"50%": 79, "90%": 204}, "percent_of_heat_by_the_lowest_three_branches_in_100_nm_grains": 62, "lattice_thermal_diffusivity_mm2_per_s": 2.4, "isochoric_heat_capacity_MJ_per_m3_K": 2.37, "heat_carriers": {"median_free_path_nm": 39, "median_speed_km_per_s": 3.1, "median_lifetime_ps": 10, "percent_of_heat_capacity_that_carries_half_the_heat": 0.67}, "frequency_below_which_heat_is_carried_cm-1": {"50%": 58, "90%": 169}, "percent_of_heat_by_frequency_cm-1": {"0 to 25": 13, "25 to 50": 27, "50 to 75": 22, "75 to 100": 12, "100 to 125": 8, "125 to 150": 5, "150 to 175": 4, "175 to 200": 2, "200 to 225": 2, "225 to 250": 1, "over 250": 5}, "percent_of_heat_by_branch": {"1": 19, "2": 35, "3": 20, "4": 5, "5": 4, "6": 3, "7 to 27": 14}, "modes_that_carry_the_most_heat": [{"branch": 2, "at": "q = (0, 1/13, 0)", "equivalent_wavevectors": 2, "frequency_cm-1": 23, "speed_km_per_s": 3.6, "lifetime_ps": 160, "percent_of_heat": 4.0}, {"branch": 2, "at": "q = (1/5, 0, 0)", "equivalent_wavevectors": 2, "frequency_cm-1": 25, "speed_km_per_s": 3.6, "lifetime_ps": 140, "percent_of_heat": 3.4}, {"branch": 1, "at": "q = (1/5, 0, −1/9)", "equivalent_wavevectors": 2, "frequency_cm-1": 21, "speed_km_per_s": 3.3, "lifetime_ps": 140, "percent_of_heat": 2.7}, {"branch": 3, "at": "q = (0, 0, 1/9)", "equivalent_wavevectors": 2, "frequency_cm-1": 38, "speed_km_per_s": 5.7, "lifetime_ps": 43, "percent_of_heat": 2.5}, {"branch": 3, "at": "q = (1/5, 1/13, −1/9)", "equivalent_wavevectors": 4, "frequency_cm-1": 53, "speed_km_per_s": 5.8, "lifetime_ps": 23, "percent_of_heat": 2.4}, {"branch": 3, "at": "q = (0, 1/13, 1/9)", "equivalent_wavevectors": 4, "frequency_cm-1": 53, "speed_km_per_s": 5.7, "lifetime_ps": 19, "percent_of_heat": 2.0}, {"branch": 1, "at": "q = (1/5, 0, 0)", "equivalent_wavevectors": 2, "frequency_cm-1": 21, "speed_km_per_s": 3.7, "lifetime_ps": 72, "percent_of_heat": 1.8}, {"branch": 3, "at": "q = (0, 1/13, 0)", "equivalent_wavevectors": 2, "frequency_cm-1": 36, "speed_km_per_s": 5.6, "lifetime_ps": 30, "percent_of_heat": 1.8}], "heat_capacity_weighted_anharmonic_linewidth_percent_of_frequency": 3.7, "cubic_forces_at_classical_thermal_displacements_percent_of_harmonic": 16, "four_phonon_percent_of_heat_carrying_phonons_scattering": 6, "tunnelling_percent_of_conductivity": 8}, "ground_state": {"method": "r²SCAN", "program": "dft", "energy_above_hull_meV_per_atom": 87, "magnetic_order": "none"}, "notes_on_the_results": {"notes": ["The direction of the lowest principal value lies 3° from c.", "The conductivity would be 7% higher without four-phonon scattering, and unchanged in the relaxation-time approximation.", "Our own correction for the longest sound waves, which phono3py's mesh samples poorly, gives 13% of the conductivity.", "The grains' walls are taken to scatter every phonon. The conductivity in grains includes 0.45 W/(m K) of tunnelling, which was calculated again with the walls' scattering added to the modes' widths. The values by axis within one grain include tunnelling.", "Tunnelling isn't calculated again for the mean values without four-phonon scattering and with one isotope of each element, but is held at 0.45 W/(m K).", "By the fitted force constants, the lowest optical mode at Γ is 104 cm⁻¹, with 72% of its kinetic energy on Sr and 26% on In; and the lowest mode of the waves that double the cell, at q = (0, 0, 1/2), is 58 cm⁻¹, moving the atoms mostly along a, with 50% of its kinetic energy on In, 34% on Sr and 16% on O. A mode can be low because its atoms are heavy, so these shares needn't show which atom is held most loosely.", "A separate calculation of its harmonic spectrum, by frozen waves, found no imaginary mode at its own wavevectors.", "The remaining notes are on the crystal's structure and ground state.", "Another structure of this formula, a measured one (COD 2002271) in space group Ima2, lies 41 meV per atom below the crystal."]}, "run_times": {"this_property": ["Drawing of randomly displaced supercells: 1 s on 4 vCPUs (Intel Xeon).", "r²SCAN single point, 162 runs: from 7 s (27 atoms, 4 k-points) to 34 s (45 atoms, 2×2×2 k-mesh) on 4 vCPUs (AMD EPYC), summing to 43 min.", "r²SCAN DFPT permittivity and Born charges with their ground state (9 atoms, 120 k-points, further k-points of its own for the field's response): 19 s on 16 vCPUs (AMD EPYC).", "phono3py and FourPhonon, phonon Boltzmann transport with three-phonon scattering and randomly sampled four-phonon processes, after a fit of force constants to given forces (9 atoms, 1,170 three-phonon q-points): 6.2 min on 16 vCPUs (AMD EPYC).", "Together these used 4.6 vCPU-hours."]}}